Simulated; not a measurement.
{"formula": "Y2Cu2Ga3", "space_group": "Cmcm", "property": "Bader charges", "method": {"name": "r²SCAN, with Bader's analysis of the density", "program": "our DFT code", "known_error": "In our tests on over 100 crystals, our DFT code's and VASP's mean charges of an element differed by 0.01 e in the median, and by about 0.3 e at most, in perchlorates, where our DFT code's match a calculation with all the electrons."}, "notes": ["Sites are numbered by element in the order of the structure's list, and are given only where an element's atoms differ by 0.05 e or more.", "A Bader charge is not an oxidation state: in a salt it's usually smaller, and in an alloy it also counts how the atoms share the space.", "Our own script averages the atoms' charges, and gives any maximum of the density on a bond between two like atoms of a non-metal or metalloid to those atoms.", "Electrons between the atoms, as in an electride, count as an atom's unless the density has a maximum there."], "values": {"mean_charges_e": {"Y": 1.66, "Cu": -0.48, "Ga": -0.78}, "charges_of_unlike_sites_e": {"Ga1": -0.42, "Ga2": -0.97}, "mean_basin_volumes_Å3": {"Y": 16.0, "Cu": 16.8, "Ga": 21.5}}, "structure": {"cell": {"a": 4.2, "b": 18.048, "c": 6.865}, "sites": [["Y", "4c", 0, 0.0537, 0.25], ["Y", "4c", 0, 0.8401, 0.25], ["Cu", "8f", 0, 0.3104, 0.5646], ["Ga", "4c", 0, 0.2238, 0.25], ["Ga", "8f", 0, 0.4378, 0.0704]], "relaxed_in": "r²SCAN", "starting_structure": "a calculated one from the Alexandria database"}, "ground_state": {"method": "r²SCAN", "program": "our DFT code", "energy_above_hull_meV_per_atom": 34, "magnetic_order": "none"}, "run_times": {"this_property": ["Our DFT code, r²SCAN single point with Bader charges (14 atoms, 360 k-points): 25 s on 16 vCPUs (AMD EPYC)."]}}